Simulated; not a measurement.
{"formula": "Cs2TeO3", "space_group": "P321", "property": "electronic permittivity and Born charges", "method": {"name": "HSE06 perturbation theory, with the ions held, on the structure from r²SCAN+rVV10", "program": "dft", "known_error": "In our tests of HSE06 on 19 crystals without moments, the electronic permittivity was typically 2% from the measured one, and at worst 35% too low."}, "notes": ["The indices and the reflectance, at normal incidence, hold well below the gap and above the vibrations, and the polarisability is by Clausius and Mossotti's relation. A single permittivity is a mean over directions, and the single index and the reflectance follow from the mean electronic permittivity. The principal indices are listed lowest first, and the birefringence is their spread.", "Tensors have x along a and y in the plane of a and b, and a Born tensor is that of the atom at its site's listed position, with a row for each direction of the field. An element's sites are numbered in the structure's order.", "The structure's stability wasn't tested in HSE06.", "The values leave out spin–orbit coupling.", "The remaining notes are on the crystal's structure and ground state.", "The gap in r²SCAN+rVV10 is typically 20 to 30% too narrow, by our tests."], "caution": "Some of these results are doubtful; see the notes after them.", "structure": {"cell": {"a": 6.721, "c": 7.867}, "sites": [["Cs", "1a", 0, 0, 0], ["Cs", "1b", 0, 0, 0.5], ["Cs", "2d", "1/3", "2/3", 0.1342], ["Te", "2d", "1/3", "2/3", 0.6573], ["O", "6g", 0.14, 0.3898, 0.7653]], "relaxed_in": "r²SCAN+rVV10", "starting_structure": "a calculated one from the Materials Project"}, "values": {"electronic_permittivity": 2.8, "refractive_index": 1.67, "principal_refractive_indices": [1.648, 1.684, 1.684], "birefringence": 0.036, "reflectance_below_the_gap": 0.063, "electronic_polarisability_Å3_per_formula_unit": 13.8, "electronic_permittivity_tensor": [[2.84, 0, 0], [0, 2.84, 0], [0, 0, 2.72]], "born_charges_e": [{"site": "Cs1", "mean": 1.48, "tensor": [[1.46, 0, 0], [0, 1.46, 0], [0, 0, 1.52]]}, {"site": "Cs2", "mean": 1.36, "tensor": [[1.33, 0, 0], [0, 1.33, 0], [0, 0, 1.43]]}, {"site": "Cs3", "mean": 1.3, "tensor": [[1.3, 0.05, 0], [-0.05, 1.3, 0], [0, 0, 1.29]]}, {"site": "Te", "mean": 2.11, "tensor": [[2.44, 0.02, 0], [-0.02, 2.44, 0], [0, 0, 1.44]]}, {"site": "O", "mean": -1.61, "tensor": [[-1.18, -0.26, 0.19], [-0.24, -2.25, 0.64], [0.06, 0.12, -1.4]]}]}, "ground_state": {"method": "r²SCAN+rVV10", "program": "dft", "energy_above_hull_meV_per_atom": 0, "magnetic_order": "none"}, "notes_on_the_results": {"notes": ["Those differ slightly, which adds to the error of any difference between the runs, and can by itself fail a check.", "The field's k-mesh was a little too coarse. So HSE06's response is corrected by two thirds of the change that r²SCAN shows from that mesh to a converged one, since HSE06's electronic permittivity changed by about that share in our tests. Uncorrected, the mean electronic permittivity is 2.78."]}, "run_times": {"this_property": ["HSE06 single point (12 atoms, 9 k-points): 9 s on 16 vCPUs (AMD EPYC).", "HSE06 DFPT permittivity and Born charges with their ground state (12 atoms, 9 k-points): 4.6 min on 16 vCPUs (AMD EPYC).", "r²SCAN DFPT permittivity and Born charges with their ground state (12 atoms, 9 k-points): 52 s on 4 vCPUs (AMD EPYC).", "r²SCAN DFPT permittivity and Born charges with their ground state (12 atoms, 36 k-points, further k-points of its own for the field's response): 11 s on 16 vCPUs (AMD EPYC).", "Together these used 82 vCPU-minutes."]}}